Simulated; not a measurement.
{"material": "amorphous SiO₂/largely crystalline HfO₂ with an oxide layer of 75% Hg and 25% Ta", "family": "dipole layers between amorphous silica and largely crystalline hafnia", "design": {"dopant": "Hg", "codopant": "Ta", "share": 25}, "added_cations_1e14_per_cm2": {"Hg": 5.44, "Ta": 1.81}, "method": "Learned potentials made this structure. NEP89 quenched the two films, and PET-MAD relaxed them, and then, with every mass set to 25 u, melted the middle of the stack at 5000 K, held it at 3200 K for 4.5 ps, cooled it to 1400 K in 9 ps and then to 100 K, and relaxed it. r²SCAN at 500 eV (PAW, Γ point, dipole correction) then relaxed it for up to 12 steps, towards 0.12 eV/Å. Atoms tagged 0 stayed where the potentials put them, and those tagged 2 moved as one body. The undoped stacks' and crystalline oxides' values were calculated beforehand in the DFT code, with the same PAW files. A threshold shift is the vacuum step of a blank, which is the same stack with a layer of HfO₂, less this stack's.", "check_against_measurements": "This method missed its check: for six elements, differences between mean shifts were 0.32 V off, where 0.25 was allowed and predicting no change gives 0.44. That supports a large change's direction, and not its size. The other quantities are unchecked. No measured shift was compared for Hg.", "limits": "There is no silicon channel, gate metal or fixed charge, and the layer was put at the interface by hand. The potentials have no explicit long-range electrostatics. PET-MAD's energies favour large dipoles more than r²SCAN's do, so it probably exaggerates differences between layers. The slab's free faces can set its gap. The melt's height is fixed by an assumed volume for each oxide, which the added thickness mostly repeats.", "note": "This is one small glass. Its step scatters from glass to glass by 0.6 to 1.2 V, depending on the layer, so only the mean of many is a prediction. A state's shares are as the DFT code divides it among the atoms, and another division would give other shares.", "zero_of_the_shifts": "The blank only adds HfO₂ to HfO₂, which should shift nothing, yet its vacuum step lies 0.26 ± 0.05 V from that of the stack with no layer, for an unknown cause. So the zero of these shifts is unsure by about that much, and those from the blank were mostly more negative than the measured ones.", "r2SCAN": {"vacuum_step_hafnia_less_silica_eV": 0.043, "slab_gap_eV": 1.214, "highest_filled_state_shares": {"Si": 0.0, "O": 0.95, "Hf": 0.05, "Hg": 0.0, "Ta": 0.0}, "lowest_empty_state_shares": {"Si": 0.0, "O": 0.45, "Hf": 0.01, "Hg": 0.5, "Ta": 0.03}, "threshold_shift_V": -2.018, "largest_force_left_eV_per_angstrom": 0.879, "dopants": {"Hg": {"effective_coordination_number": 2.41, "oxygen_bond_angstrom": 2.062, "share_of_its_oxygens_on_Si": 0.31, "share_of_its_oxygens_on_Hf": 0.46}, "Ta": {"effective_coordination_number": 4.48, "oxygen_bond_angstrom": 1.91, "share_of_its_oxygens_on_Si": 0.2, "share_of_its_oxygens_on_Hf": 0.5}}, "Si_O_Si_bridges": 44, "oxygens_on_one_Si": 8, "O_O_bonds": 0}, "structure_from_the_learned_potentials": {"cell_angstrom": [10.5, 10.5, 29.0], "elements": "Si Si O O O Si O Si Si O O Si O O Si O O O O O O Si O O Si Si Si Si O O O Si O O O O Si O Si O O O O O Si O O O Si O O Si O Si O O Si O O O Si O Si O O O O O Si O Si O O O O Hf O Hf O Hf O O Hf O Hf Hf O O Hf O O O Hf O Hf O Hf O O O Hf O Hf O Hf Hf O Hf O O O O O O O O O O O O Hf O O O O Hf Hf O O Hf O O O Hf Hf Hf O Hf O O Hf O O O O Hg Hg Hg O O Hg O O O Hg Ta O Ta O Hg O O O", "tags": "0110110001000111101101101011110110011101111111001001001110100000110001002121111122221222211212122111112211122121112121212212121212222122211122111111111111111111111", "positions_angstrom": [[5.265, 9.789, 6.14], [7.499, 5.8, 9.204], [0.04, 3.534, 14.015], [4.364, 3.748, 6.545], [8.622, 5.366, 10.314], [0.144, 2.969, 15.592], [2.082, 4.79, 7.196], [4.171, 7.804, 8.154], [0.012, 1.104, 6.867], [3.433, 9.565, 11.868], [4.382, 6.175, 7.873], [0.307, 8.926, 5.876], [2.952, 1.602, 7.35], [9.561, 1.385, 12.963], [9.312, 9.078, 11.057], [8.156, 3.677, 12.928], [6.353, 5.446, 12.261], [5.263, 8.869, 7.518], [10.153, 3.429, 11.283], [8.037, 10.038, 11.251], [6.665, 4.502, 8.666], [3.424, 8.162, 12.712], [1.791, 2.92, 9.104], [0.81, 10.486, 5.979], [9.889, 0.392, 14.235], [8.231, 9.89, 6.113], [0.609, 8.839, 12.582], [5.874, 6.847, 11.591], [6.136, 0.393, 13.039], [0.656, 9.882, 13.837], [0.596, 0.721, 8.366], [6.647, 3.831, 12.323], [9.28, 8.024, 16.634], [3.448, 6.298, 5.505], [4.139, 8.991, 5.214], [9.622, 8.095, 12.384], [3.938, 9.851, 10.369], [6.541, 3.107, 10.867], [2.056, 1.378, 8.683], [1.825, 7.798, 12.643], [9.236, 8.242, 9.697], [8.674, 9.926, 14.588], [6.418, 6.759, 10.027], [5.686, 3.099, 13.389], [10.125, 4.747, 10.286], [5.5, 10.264, 10.532], [1.498, 8.148, 5.085], [10.365, 4.466, 8.672], [9.63, 2.999, 12.77], [6.758, 9.815, 5.454], [2.825, 8.132, 7.295], [5.664, 3.561, 9.56], [8.307, 6.558, 7.965], [2.994, 7.885, 5.688], [4.252, 6.958, 11.919], [2.965, 0.462, 9.68], [6.496, 9.917, 11.809], [8.932, 0.849, 6.504], [0.322, 9.737, 11.21], [9.318, 9.075, 5.187], [3.603, 5.219, 6.765], [0.397, 2.699, 6.757], [4.455, 2.186, 7.152], [5.073, 0.924, 6.315], [4.41, 4.345, 10.149], [0.77, 5.766, 10.798], [5.297, 2.321, 8.551], [10.45, 8.149, 7.294], [1.056, 3.74, 7.866], [3.88, 8.375, 9.626], [9.045, 8.014, 8.124], [8.076, 9.159, 7.546], [2.116, 5.688, 23.855], [1.359, 5.416, 17.392], [9.112, 5.687, 23.852], [7.522, 9.21, 16.087], [7.347, 2.077, 18.17], [3.735, 5.882, 19.756], [10.373, 1.338, 15.457], [7.364, 0.682, 19.719], [9.105, 2.878, 23.912], [2.11, 0.437, 23.861], [0.363, 1.729, 23.49], [0.367, 0.475, 21.906], [8.909, 3.312, 18.462], [9.118, 9.566, 22.392], [9.116, 0.438, 23.863], [0.362, 3.202, 22.103], [3.864, 6.977, 23.488], [3.936, 8.436, 14.186], [7.678, 7.455, 18.954], [5.613, 8.127, 23.915], [7.199, 5.714, 19.794], [5.609, 0.437, 23.848], [2.161, 8.525, 18.837], [7.371, 0.47, 21.905], [2.114, 4.315, 22.384], [0.407, 10.008, 18.401], [2.402, 7.264, 20.261], [2.165, 1.886, 19.952], [5.535, 3.189, 18.357], [5.748, 9.768, 20.185], [9.109, 4.312, 22.386], [7.35, 5.724, 21.906], [9.291, 8.637, 18.67], [3.838, 0.742, 19.755], [1.68, 3.114, 16.143], [5.607, 4.317, 22.388], [2.116, 2.879, 23.912], [9.03, 9.787, 20.299], [2.114, 8.129, 23.914], [0.326, 7.399, 18.629], [2.126, 9.931, 20.309], [5.607, 1.784, 19.907], [7.368, 8.448, 22.103], [0.321, 2.563, 18.452], [5.609, 5.685, 23.866], [7.144, 4.63, 18.076], [3.852, 0.468, 21.9], [8.88, 4.562, 20.089], [5.614, 9.559, 22.385], [5.606, 2.877, 23.912], [6.417, 0.353, 15.72], [3.865, 8.444, 22.095], [3.767, 1.076, 14.804], [3.859, 1.728, 23.482], [2.208, 3.4, 18.44], [3.861, 3.192, 22.087], [5.575, 4.416, 20.19], [7.363, 6.977, 23.49], [0.367, 8.448, 22.093], [0.368, 5.725, 21.901], [7.356, 3.197, 22.093], [0.392, 0.915, 19.812], [0.366, 6.981, 23.484], [2.115, 9.565, 22.386], [3.868, 5.721, 21.904], [5.507, 8.391, 18.648], [2.291, 4.446, 20.158], [5.498, 6.95, 20.032], [7.359, 1.731, 23.484], [9.119, 8.127, 23.915], [5.905, 8.2, 16.644], [3.972, 4.57, 18.106], [7.655, 9.883, 17.99], [4.423, 6.82, 15.686], [8.987, 6.389, 14.322], [2.642, 5.128, 10.571], [9.036, 1.812, 19.994], [6.396, 8.292, 12.159], [3.025, 4.668, 15.502], [1.879, 8.296, 16.598], [3.817, 7.293, 18.183], [9.483, 3.679, 16.471], [6.522, 4.776, 15.531], [0.586, 6.92, 16.664], [5.68, 2.958, 16.062], [5.522, 1.518, 14.607], [7.042, 6.613, 14.771], [2.782, 9.961, 15.628], [3.794, 2.066, 18.119], [0.442, 6.398, 14.854], [3.87, 9.771, 18.371]]}, "structure_after_r2SCAN": {"cell_angstrom": [10.5, 10.5, 29.0], "elements": "Si Si O O O Si O Si Si O O Si O O Si O O O O O O Si O O Si Si Si Si O O O Si O O O O Si O Si O O O O O Si O O O Si O O Si O Si O O Si O O O Si O Si O O O O O Si O Si O O O O Hf O Hf O Hf O O Hf O Hf Hf O O Hf O O O Hf O Hf O Hf O O O Hf O Hf O Hf Hf O Hf O O O O O O O O O O O O Hf O O O O Hf Hf O O Hf O O O Hf Hf Hf O Hf O O Hf O O O O Hg Hg Hg O O Hg O O O Hg Ta O Ta O Hg O O O", "tags": "0110110001000111101101101011110110011101111111001001001110100000110001002121111122221222211212122111112211122121112121212212121212222122211122111111111111111111111", "positions_angstrom": [[5.265, 9.789, 6.14], [7.509, 5.799, 9.188], [0.145, 3.588, 14.132], [4.364, 3.748, 6.545], [8.644, 5.392, 10.301], [0.248, 2.93, 15.67], [2.082, 4.79, 7.196], [4.171, 7.804, 8.154], [0.012, 1.104, 6.867], [3.49, 9.515, 11.874], [4.382, 6.175, 7.873], [0.307, 8.926, 5.876], [2.952, 1.602, 7.35], [9.75, 1.504, 12.89], [9.311, 9.114, 11.016], [8.266, 3.722, 12.912], [6.447, 5.446, 12.138], [5.263, 8.869, 7.518], [10.328, 3.63, 11.362], [8.045, 10.101, 11.196], [6.665, 4.502, 8.666], [3.419, 8.083, 12.646], [1.796, 2.921, 9.1], [0.81, 10.486, 5.979], [9.91, 0.464, 14.138], [8.231, 9.89, 6.113], [0.536, 8.736, 12.586], [5.9, 6.844, 11.523], [6.108, 0.375, 12.957], [0.57, 9.816, 13.821], [0.596, 0.721, 8.366], [6.784, 3.858, 12.255], [9.3, 8.39, 16.477], [3.448, 6.298, 5.505], [4.139, 8.991, 5.214], [9.522, 8.094, 12.313], [3.929, 9.844, 10.355], [6.623, 3.082, 10.836], [2.056, 1.378, 8.683], [1.82, 7.763, 12.606], [9.235, 8.258, 9.682], [8.554, 10.206, 14.465], [6.416, 6.784, 9.957], [5.796, 3.15, 13.336], [10.18, 4.852, 10.265], [5.494, 10.264, 10.472], [1.498, 8.148, 5.085], [10.365, 4.466, 8.672], [9.785, 3.128, 12.812], [6.758, 9.815, 5.454], [2.825, 8.132, 7.295], [5.692, 3.543, 9.562], [8.307, 6.558, 7.965], [2.994, 7.885, 5.688], [4.277, 6.904, 11.858], [2.951, 0.465, 9.698], [6.508, 9.906, 11.713], [8.932, 0.849, 6.504], [0.337, 9.697, 11.227], [9.318, 9.075, 5.187], [3.603, 5.219, 6.765], [0.397, 2.699, 6.757], [4.455, 2.186, 7.152], [5.073, 0.924, 6.315], [4.444, 4.287, 10.217], [0.839, 5.925, 10.616], [5.297, 2.321, 8.551], [10.45, 8.149, 7.294], [1.056, 3.74, 7.866], [3.858, 8.371, 9.621], [9.045, 8.014, 8.124], [8.076, 9.159, 7.546], [2.196, 5.378, 23.861], [1.844, 5.919, 16.123], [9.192, 5.378, 23.857], [7.585, 9.582, 16.16], [7.401, 1.877, 18.19], [3.806, 5.58, 19.736], [10.492, 1.306, 15.408], [7.457, 0.486, 19.83], [9.185, 2.568, 23.917], [2.191, 0.127, 23.867], [0.443, 1.419, 23.495], [0.447, 0.166, 21.911], [8.992, 3.088, 18.511], [9.199, 9.257, 22.397], [9.197, 0.129, 23.868], [0.442, 2.892, 22.108], [3.944, 6.668, 23.493], [3.956, 8.304, 14.128], [7.79, 7.215, 18.901], [5.694, 7.817, 23.92], [7.265, 5.484, 19.799], [5.69, 0.127, 23.853], [2.242, 8.366, 18.671], [7.452, 0.16, 21.91], [2.195, 4.005, 22.389], [0.526, 9.722, 18.438], [2.423, 6.928, 19.924], [2.259, 1.498, 20.033], [5.637, 2.941, 18.462], [5.832, 9.511, 20.181], [9.189, 4.003, 22.391], [7.43, 5.414, 21.911], [9.36, 8.418, 18.577], [3.981, 0.382, 19.807], [1.724, 2.993, 16.378], [5.687, 4.007, 22.393], [2.196, 2.57, 23.918], [9.181, 9.519, 20.276], [2.194, 7.82, 23.919], [0.4, 7.141, 18.06], [2.247, 9.558, 20.278], [5.693, 1.546, 19.998], [7.448, 8.138, 22.108], [0.386, 2.244, 18.532], [5.689, 5.375, 23.871], [7.161, 4.413, 18.076], [3.932, 0.158, 21.906], [8.954, 4.351, 20.065], [5.695, 9.249, 22.39], [5.687, 2.568, 23.918], [6.255, 0.554, 15.73], [3.945, 8.134, 22.1], [3.656, 1.275, 14.401], [3.939, 1.418, 23.487], [2.315, 2.902, 18.583], [3.941, 2.882, 22.092], [5.636, 4.17, 20.174], [7.443, 6.667, 23.495], [0.447, 8.138, 22.098], [0.448, 5.415, 21.906], [7.437, 2.888, 22.098], [0.426, 0.598, 19.886], [0.447, 6.671, 23.489], [2.196, 9.256, 22.391], [3.948, 5.411, 21.909], [5.733, 8.183, 18.625], [2.377, 4.137, 20.14], [5.546, 6.715, 19.95], [7.44, 1.421, 23.489], [9.199, 7.818, 23.92], [6.227, 8.294, 16.628], [3.946, 4.27, 18.096], [7.769, 9.81, 18.137], [4.242, 7.263, 15.854], [8.5, 6.687, 14.318], [2.682, 5.165, 10.471], [9.106, 1.598, 20.059], [6.413, 8.295, 12.091], [3.364, 4.407, 15.855], [1.939, 8.73, 16.355], [4.06, 6.997, 17.904], [9.592, 3.567, 16.591], [6.256, 4.771, 15.473], [0.654, 7.349, 16.11], [5.397, 2.989, 15.995], [5.473, 1.523, 14.376], [6.557, 6.511, 14.589], [2.668, 10.377, 15.433], [3.939, 1.713, 18.178], [-0.032, 6.982, 14.398], [4.011, 9.447, 18.367]]}, "run_times": ["melt and quench of 2 cells with the learned potential PET-MAD, 64 runs (163 atoms): 2,090 to 4,747 s each on 4 vCPUs (AMD EPYC, Intel Xeon).", "r²SCAN relaxation, 121 runs (163 atoms): 178 to 1,068 s each on 16 vCPUs (AMD EPYC, Intel Xeon).", "HSE06 single point, 3 runs (163 atoms): 569 to 988 s each on 16 vCPUs (AMD EPYC, Intel Xeon)."]}